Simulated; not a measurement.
{"material": "amorphous Nb₂O₅ on monolayer WSe₂", "family": "amorphous insulators on monolayer channels", "design": {"channel": "WSe2", "host": "Nb", "guest": null, "share": 0.5, "nitrogen": 0}, "what": "one periodic stack of amorphous Nb₂O₅ and monolayer WSe₂, with two interfaces", "formula": "Nb34W12H8O89Se24", "method": "A stack is periodic, with one perfect trigonal prismatic sheet of 12 formula units between the two faces of a film of the insulator. The film was melted and quenched alone by the learned potential PET-MAD, with every mass set to 25 u, and four hydrogens on each face, which extra anions balance (two H₂O in an oxide). Restraints kept it within 21 Å, the anions apart, and each hydrogen on an anion near its face. That potential, with D3's dispersion, laid the sheet on the film and set the stack's height. Then r²SCAN+rVV10 relaxed its atoms for up to about eight steps at Γ, and r²SCAN at one other k-point lined up the sheet and the film's middle by the potentials at their atoms. The insulator's edges are medians over 6 cells of the glass alone, which PET-MAD quenched and r²SCAN relaxed. They are from PBE0 with 1/ε∞ of exact exchange, in one snapshot of PET-MAD's zero-point and 300 K vibrations. The sheet is cut from the 2H crystal, as r²SCAN+rVV10 relaxes that. Its edges are the free sheet's in HSE06, each moved as spin–orbit coupling moves r²SCAN's. The code is our DFT code, but for the crystal, the spin–orbit shifts and the glass's ε∞, which are VASP's.", "check_against_measurements": {"summary": "This method failed its check, against 20 barriers for holes by photoemission on MoS₂ and WS₂ of one or more layers. A change of insulator was 1.31 eV off (root mean square), where 0.5 was allowed and predicting no change gives 1.28. The values were 1.0 eV off, and the worst, one each of TiO₂ and ZnO, 2.5 eV. Three changes of channel on silica were 0.95 eV off, against 0.57. Six conduction edges by internal photoemission were from 0.4 eV too low to 1.4 eV too high. These figures are from before hydrogen was tethered to the anions in the melt. The channel's gap, which the barrier for electrons subtracts, is unchecked, as are the density, the permittivity and the bonds.", "properties": {}}, "caveats": ["The barriers rest on the dipoles of the film's faces, which the potential and the assumed amount of hydrogen set, and the standard errors leave that out. The potential feels no long-range field, and nothing keeps a film unpolarised. So a stack's barriers are for the film's middle, between faces whose own can differ by 2 eV. An insulator that is grown on a sheet may meet it quite differently, and its screening of the sheet's gap isn't included.", "A stack has a gap if r²SCAN gives it over 0.3 eV at its one k-point. The others are averaged in, and the mean is unsound if they are the majority.", "By our own rule, a cell is partly crystallised if its cations' strongest Bragg peak is over half a perfect crystal's. Glassy ones have 0.15 to 0.4 of it, and some lie between.", "The hybrid's gaps of these glasses can miss those of real films by about 2 eV either way. Silica's is 9.9 eV against a measured 8.9 (Afanas'ev and Stesmans, 2000).", "The quick quench leaves defects in some films, such as molecules of water, or silicon with under four anions."], "this_stack": {"electron_barrier_ev": -0.63, "hole_barrier_ev": 4.136, "r2scan_gap_at_one_k_point_ev": 0.795}, "mean_of_all_stacks": {"electron_barrier_ev": -0.594, "hole_barrier_ev": 4.099, "percent_with_a_gap": 100.0}, "partly_crystallised": false, "strongest_bragg_peak_of_the_cations": 0.237, "closest_pair_across_without_hydrogen": {"atoms": "Se–O", "angstrom": 3.04}, "hydrogens_on_no_anion": 0, "oxygens_with_two_or_more_hydrogens": 2, "quench_ps": 15.0, "structure_from_learned_potential": {"lattice_angstrom": [[11.424, 0.0, 0.0], [-5.712, 9.894, 0.0], [0.0, 0.0, 24.555]], "sites_fractional": [["W", 0.1779, 0.661, 0.0632], ["Se", 0.8431, 0.3273, 0.9977], ["Se", 0.8449, 0.3277, 0.132], ["W", 0.3439, 0.9926, 0.0644], ["Se", 0.0098, 0.6605, 0.9964], ["Se", 0.012, 0.661, 0.1318], ["W", 0.1772, 0.1594, 0.0651], ["Se", 0.8441, 0.8267, 0.9963], ["Se", 0.8435, 0.8266, 0.1321], ["W", 0.3441, 0.4936, 0.0637], ["Se", 0.0118, 0.1598, 0.9972], ["Se", 0.01, 0.1602, 0.1322], ["W", 0.5115, 0.8267, 0.0631], ["Se", 0.1768, 0.4925, 0.9959], ["Se", 0.1779, 0.4956, 0.1307], ["W", 0.5107, 0.327, 0.0647], ["Se", 0.1776, 0.9937, 0.997], ["Se", 0.1776, 0.9926, 0.1325], ["W", 0.6772, 0.6604, 0.0638], ["Se", 0.3438, 0.3251, 0.997], ["Se", 0.3439, 0.3277, 0.1322], ["W", 0.8439, 0.993, 0.0642], ["Se", 0.5105, 0.6591, 0.9956], ["Se", 0.5105, 0.6605, 0.1314], ["W", 0.6775, 0.1596, 0.0647], ["Se", 0.3448, 0.8278, 0.9956], ["Se", 0.3455, 0.8257, 0.1308], ["W", 0.8437, 0.4948, 0.0646], ["Se", 0.5109, 0.1596, 0.9976], ["Se", 0.511, 0.1598, 0.1319], ["W", 0.0103, 0.827, 0.0644], ["Se", 0.6764, 0.4926, 0.9964], ["Se", 0.6771, 0.4947, 0.1319], ["W", 0.0111, 0.3269, 0.0643], ["Se", 0.6786, 0.9946, 0.996], ["Se", 0.6768, 0.9925, 0.1319], ["O", 0.4229, 0.2121, 0.5769], ["O", 0.3132, 0.5401, 0.6137], ["O", 0.7642, 0.8219, 0.4986], ["O", 0.2185, 0.1512, 0.6789], ["O", 0.0705, 0.7635, 0.4073], ["O", 0.9671, 0.7419, 0.5109], ["O", 0.3105, 0.2996, 0.7614], ["O", 0.3856, 0.221, 0.4089], ["Nb", 0.2861, 0.4189, 0.8152], ["Nb", 0.7682, 0.595, 0.78], ["Nb", 0.1154, 0.9015, 0.8057], ["O", 0.6725, 0.3515, 0.6428], ["O", 0.6277, 0.6295, 0.7781], ["O", 0.5802, 0.9347, 0.7261], ["O", 0.1264, 0.3549, 0.2412], ["Nb", 0.6381, 0.3542, 0.5691], ["O", 0.5512, 0.1038, 0.4111], ["O", 0.8844, 0.8861, 0.5985], ["O", 0.6278, 0.5363, 0.5814], ["O", 0.0654, 0.4713, 0.5566], ["Nb", 0.4156, 0.2686, 0.7042], ["Nb", 0.0648, 0.1736, 0.5011], ["O", 0.7542, 0.8814, 0.7387], ["O", 0.2188, 0.9354, 0.603], ["Nb", 0.739, 0.9266, 0.5586], ["O", 0.919, 0.4092, 0.7636], ["O", 0.5568, 0.3768, 0.4965], ["O", 0.4419, 0.1203, 0.6878], ["O", 0.8211, 0.4815, 0.5466], ["O", 0.4764, 0.5023, 0.3918], ["O", 0.7608, 0.2308, 0.8356], ["Nb", 0.1942, 0.6703, 0.4251], ["O", 0.3714, 0.5898, 0.7797], ["O", 0.3505, 0.8565, 0.6648], ["Nb", 0.1061, 0.1891, 0.7318], ["O", 0.2621, 0.2854, 0.4873], ["Nb", 0.496, 0.587, 0.626], ["O", 0.7836, 0.1015, 0.4347], ["O", 0.2784, 0.8503, 0.2445], ["O", 0.1392, 0.3484, 0.694], ["O", 0.7735, 0.3037, 0.4639], ["O", 0.4598, 0.4124, 0.6597], ["O", 0.1382, 0.478, 0.8224], ["Nb", 0.0473, 0.9862, 0.6285], ["O", 0.9931, 0.9469, 0.8718], ["O", 0.5944, 0.7335, 0.5756], ["O", 0.9256, 0.7536, 0.8004], ["Nb", 0.1272, 0.4646, 0.3007], ["O", 0.7186, 0.5951, 0.4454], ["O", 0.7246, 0.9891, 0.6298], ["Nb", 0.8002, 0.431, 0.3049], ["O", 0.6505, 0.2039, 0.5497], ["O", 0.8577, 0.6189, 0.3203], ["O", 0.5563, 0.3306, 0.7576], ["O", 0.4213, 0.179, 0.2532], ["O", 0.3204, 0.6159, 0.4128], ["Nb", 0.2972, 0.0558, 0.5455], ["O", 0.6835, 0.3488, 0.2465], ["O", 0.9727, 0.4719, 0.2726], ["O", 0.1053, 0.2517, 0.8103], ["O", 0.6117, 0.8285, 0.8366], ["O", 0.1137, 0.2698, 0.581], ["O", 0.9121, 0.1587, 0.7569], ["O", 0.9501, 0.3886, 0.6489], ["O", 0.2495, 0.0099, 0.8545], ["Nb", 0.6522, 0.6293, 0.5113], ["O", 0.318, 0.0061, 0.3394], ["Nb", 0.1253, 0.4075, 0.6176], ["O", 0.0599, 0.3526, 0.3573], ["O", 0.387, 0.8049, 0.7793], ["O", 0.1289, 0.0659, 0.5544], ["O", 0.0389, 0.8553, 0.6768], ["Nb", 0.7728, 0.0304, 0.7032], ["Nb", 0.5619, 0.7678, 0.7719], ["O", 0.4543, 0.8105, 0.3191], ["Nb", 0.4383, 0.9799, 0.7316], ["O", 0.1762, 0.6965, 0.4997], ["O", 0.323, 0.5449, 0.3062], ["O", 0.6199, 0.6611, 0.3192], ["Nb", 0.0073, 0.8474, 0.4487], ["O", 0.836, 0.0097, 0.3376], ["O", 0.0357, 0.2943, 0.4637], ["Nb", 0.1694, 0.7935, 0.6688], ["O", 0.8638, 0.8097, 0.3946], ["Nb", 0.8171, 0.3706, 0.6938], ["O", 0.478, 0.5595, 0.4935], ["Nb", 0.0113, 0.6009, 0.5434], ["O", 0.7358, 0.4681, 0.8339], ["Nb", 0.9451, 0.2961, 0.8129], ["Nb", 0.2113, 0.6525, 0.7848], ["O", 0.1378, 0.7295, 0.8265], ["Nb", 0.613, 0.2684, 0.8253], ["Nb", 0.7955, 0.9458, 0.4018], ["Nb", 0.4264, 0.3777, 0.4506], ["O", 0.1376, 0.6403, 0.7152], ["O", 0.3235, 0.852, 0.41], ["O", 0.8095, 0.5381, 0.7154], ["O", 0.6213, 0.9619, 0.5167], ["O", 0.5047, 0.233, 0.8801], ["O", 0.8102, 0.3065, 0.352], ["O", 0.9939, 0.0299, 0.4485], ["O", 0.6525, 0.4211, 0.3538], ["O", 0.4992, 0.0875, 0.7924], ["O", 0.2336, 0.9035, 0.7443], ["O", 0.3628, 0.4299, 0.8762], ["O", 0.9688, 0.0716, 0.6747], ["O", 0.0079, 0.5072, 0.4293], ["O", 0.0844, 0.0227, 0.7694], ["O", 0.1715, 0.6538, 0.3358], ["O", 0.0577, 0.6678, 0.6129], ["O", 0.8937, 0.0885, 0.5387], ["Nb", 0.3043, 0.8352, 0.3132], ["Nb", 0.4669, 0.6618, 0.3552], ["Nb", 0.3657, 0.0451, 0.4145], ["O", 0.6106, 0.8062, 0.401], ["O", 0.9699, 0.2755, 0.8898], ["Nb", 0.9094, 0.3206, 0.4174], ["O", 0.4289, 0.0449, 0.4982], ["O", 0.7263, 0.1861, 0.7075], ["O", 0.5362, 0.6825, 0.6854], ["O", 0.2035, 0.9905, 0.4661], ["Nb", 0.6383, 0.1168, 0.4795], ["Nb", 0.7132, 0.6037, 0.3658], ["H", 0.5835, 0.2858, 0.2488], ["H", 0.3903, 0.1482, 0.2902], ["H", 0.3902, 0.0946, 0.234], ["H", 0.2013, 0.3392, 0.2373], ["H", 0.9026, 0.9138, 0.8577], ["H", 0.3349, 0.0859, 0.868], ["H", 0.0335, 0.0444, 0.8732], ["H", 0.8968, 0.2632, 0.9132]]}, "structure_after_r2scan": {"lattice_angstrom": [[11.424, 0.0, 0.0], [-5.712, 9.894, 0.0], [0.0, 0.0, 24.555]], "sites_fractional": [["W", 0.1564, 0.6241, 0.0629], ["Se", 0.8212, 0.2903, 0.9967], ["Se", 0.8237, 0.2912, 0.1316], ["W", 0.3226, 0.9559, 0.0639], ["Se", 0.9891, 0.6241, 0.9952], ["Se", 0.9902, 0.6242, 0.1316], ["W", 0.1566, 0.1235, 0.064], ["Se", 0.823, 0.7905, 0.9955], ["Se", 0.8225, 0.7897, 0.1315], ["W", 0.3234, 0.4575, 0.0629], ["Se", 0.9903, 0.123, 0.9959], ["Se", 0.9895, 0.1239, 0.1318], ["W", 0.4904, 0.7903, 0.0627], ["Se", 0.1566, 0.4572, 0.995], ["Se", 0.1569, 0.4583, 0.1308], ["W", 0.4899, 0.2905, 0.0637], ["Se", 0.1569, 0.9571, 0.9959], ["Se", 0.1563, 0.9566, 0.132], ["W", 0.6558, 0.6236, 0.063], ["Se", 0.3231, 0.2894, 0.9956], ["Se", 0.3229, 0.2915, 0.1316], ["W", 0.8229, 0.9569, 0.0637], ["Se", 0.4898, 0.6236, 0.9946], ["Se", 0.4896, 0.6239, 0.1311], ["W", 0.6561, 0.1225, 0.0641], ["Se", 0.3232, 0.7908, 0.9948], ["Se", 0.324, 0.7889, 0.1308], ["W", 0.8227, 0.4583, 0.0637], ["Se", 0.4894, 0.1225, 0.9964], ["Se", 0.4892, 0.1225, 0.1318], ["W", 0.9897, 0.7904, 0.0636], ["Se", 0.6555, 0.4565, 0.9951], ["Se", 0.6561, 0.4583, 0.1314], ["W", 0.9902, 0.2906, 0.0635], ["Se", 0.6574, 0.9579, 0.9952], ["Se", 0.6559, 0.9556, 0.1318], ["O", 0.4271, 0.225, 0.5769], ["O", 0.3187, 0.5519, 0.6148], ["O", 0.7777, 0.8357, 0.4983], ["O", 0.2208, 0.1573, 0.6768], ["O", 0.0733, 0.7744, 0.4083], ["O", 0.9693, 0.7481, 0.51], ["O", 0.315, 0.3045, 0.7595], ["O", 0.401, 0.238, 0.4089], ["Nb", 0.2925, 0.4237, 0.8144], ["Nb", 0.7678, 0.5996, 0.7797], ["Nb", 0.1162, 0.9017, 0.8039], ["O", 0.6727, 0.3577, 0.6443], ["O", 0.6277, 0.6344, 0.7772], ["O", 0.5823, 0.9413, 0.7252], ["O", 0.1271, 0.3405, 0.2558], ["Nb", 0.6461, 0.367, 0.5706], ["O", 0.5565, 0.1103, 0.4106], ["O", 0.8892, 0.8958, 0.5981], ["O", 0.6382, 0.5495, 0.5826], ["O", 0.0723, 0.4769, 0.5561], ["Nb", 0.421, 0.2765, 0.702], ["Nb", 0.0759, 0.1887, 0.5022], ["O", 0.7572, 0.8886, 0.7394], ["O", 0.2271, 0.9509, 0.603], ["Nb", 0.7478, 0.9385, 0.5592], ["O", 0.9248, 0.4152, 0.7633], ["O", 0.5672, 0.3935, 0.4972], ["O", 0.4428, 0.1253, 0.6864], ["O", 0.8259, 0.4887, 0.5472], ["O", 0.4878, 0.5203, 0.392], ["O", 0.7659, 0.2369, 0.8347], ["Nb", 0.2032, 0.6829, 0.4272], ["O", 0.373, 0.5931, 0.7773], ["O", 0.3538, 0.8605, 0.6617], ["Nb", 0.1089, 0.1933, 0.7318], ["O", 0.2738, 0.2958, 0.4872], ["Nb", 0.5028, 0.5972, 0.6248], ["O", 0.7998, 0.1287, 0.4355], ["O", 0.2652, 0.8396, 0.2466], ["O", 0.142, 0.354, 0.6947], ["O", 0.7693, 0.3165, 0.4654], ["O", 0.4629, 0.4221, 0.6581], ["O", 0.1426, 0.4819, 0.8209], ["Nb", 0.0532, 0.9934, 0.6286], ["O", 0.0031, 0.9433, 0.8724], ["O", 0.6046, 0.745, 0.5742], ["O", 0.9252, 0.7591, 0.7986], ["Nb", 0.1337, 0.4718, 0.3033], ["O", 0.7266, 0.6086, 0.4444], ["O", 0.7303, 0.9992, 0.6294], ["Nb", 0.8155, 0.4554, 0.3045], ["O", 0.6507, 0.2107, 0.5513], ["O", 0.8659, 0.64, 0.3204], ["O", 0.5595, 0.3357, 0.7558], ["O", 0.4359, 0.2189, 0.2562], ["O", 0.3319, 0.6325, 0.4163], ["Nb", 0.3028, 0.0695, 0.5451], ["O", 0.6967, 0.3648, 0.2487], ["O", 0.9853, 0.4869, 0.2742], ["O", 0.1108, 0.2565, 0.8092], ["O", 0.6089, 0.8341, 0.8353], ["O", 0.1236, 0.2816, 0.5823], ["O", 0.916, 0.1628, 0.7572], ["O", 0.9551, 0.3978, 0.6483], ["O", 0.2558, 0.0076, 0.8506], ["Nb", 0.6656, 0.6433, 0.5121], ["O", 0.3213, 0.0169, 0.3387], ["Nb", 0.1324, 0.4184, 0.6194], ["O", 0.0688, 0.3828, 0.3667], ["O", 0.3852, 0.8061, 0.7763], ["O", 0.1322, 0.0744, 0.5541], ["O", 0.0415, 0.8564, 0.6738], ["Nb", 0.7752, 0.0367, 0.704], ["Nb", 0.5605, 0.7731, 0.771], ["O", 0.4578, 0.8264, 0.3211], ["Nb", 0.4343, 0.9817, 0.7298], ["O", 0.1963, 0.7237, 0.5018], ["O", 0.3288, 0.5631, 0.3085], ["O", 0.6259, 0.6814, 0.3198], ["Nb", 0.0106, 0.8588, 0.4495], ["O", 0.841, 0.0271, 0.3392], ["O", 0.0459, 0.3128, 0.4687], ["Nb", 0.1711, 0.7932, 0.6626], ["O", 0.8712, 0.8287, 0.3944], ["Nb", 0.8231, 0.3793, 0.6945], ["O", 0.4913, 0.5742, 0.4941], ["Nb", 0.0196, 0.6002, 0.5333], ["O", 0.7362, 0.4725, 0.833], ["Nb", 0.9504, 0.301, 0.8137], ["Nb", 0.2091, 0.6514, 0.7809], ["O", 0.1332, 0.7272, 0.8214], ["Nb", 0.617, 0.2725, 0.8243], ["Nb", 0.8045, 0.9636, 0.4033], ["Nb", 0.4389, 0.3941, 0.4504], ["O", 0.1405, 0.6407, 0.7101], ["O", 0.3265, 0.8637, 0.4111], ["O", 0.8139, 0.5453, 0.7154], ["O", 0.6327, 0.9749, 0.5145], ["O", 0.5066, 0.2319, 0.8782], ["O", 0.8273, 0.3423, 0.358], ["O", 0.0035, 0.0478, 0.4487], ["O", 0.6593, 0.4391, 0.3514], ["O", 0.5044, 0.0935, 0.7887], ["O", 0.2342, 0.9054, 0.7418], ["O", 0.3705, 0.4344, 0.8748], ["O", 0.9716, 0.0764, 0.6749], ["O", 0.0111, 0.5253, 0.4496], ["O", 0.0905, 0.0272, 0.7676], ["O", 0.1724, 0.6606, 0.3415], ["O", 0.0736, 0.6787, 0.6047], ["O", 0.9022, 0.0999, 0.5386], ["Nb", 0.3007, 0.8416, 0.3146], ["Nb", 0.4747, 0.6821, 0.3558], ["Nb", 0.3718, 0.0584, 0.4133], ["O", 0.6192, 0.8265, 0.4026], ["O", 0.9759, 0.2777, 0.8888], ["Nb", 0.9133, 0.3338, 0.423], ["O", 0.4357, 0.0603, 0.4972], ["O", 0.7328, 0.1945, 0.7072], ["O", 0.5462, 0.6929, 0.6839], ["O", 0.2107, 0.0035, 0.4649], ["Nb", 0.6402, 0.1288, 0.4809], ["Nb", 0.7172, 0.6188, 0.3656], ["H", 0.5947, 0.3098, 0.2516], ["H", 0.4002, 0.1689, 0.2901], ["H", 0.4061, 0.1502, 0.2282], ["H", 0.1899, 0.3234, 0.236], ["H", 0.9106, 0.9163, 0.8634], ["H", 0.3361, 0.0828, 0.8676], ["H", 0.0461, 0.0362, 0.8846], ["H", 0.9133, 0.2782, 0.9156]]}, "definitions": "The barrier for holes is the channel's valence edge less the insulator's, and that for electrons is the insulator's conduction edge less the channel's. By our own rule, the glass's valence edge passes over one filled level for every 20 anions, which in oxides usually puts it 0.2 to 0.7 eV under the highest, and with nitrogen can put it further. Its conduction edge passes over up to as many empty levels that are spread over fewer than ten atoms.", "run_times": ["r²SCAN and HSE06 on the channel in our DFT code, 2 runs (3 to 12 atoms): 24 to 45 s each on 16 vCPUs (AMD EPYC, Intel Xeon).", "melt, quench and vibrations of the glass with PET-MAD, 6 runs (98 atoms): 1,696 to 1,790 s each on 4 vCPUs (Intel Xeon).", "r²SCAN relaxation of the glass in our DFT code, 6 runs (98 atoms): 217 to 749 s each on 16 vCPUs (AMD EPYC, Intel Xeon).", "levels of the glass in our DFT code, once with HSE06 and twice with dielectric-dependent PBE0, 6 runs (98 atoms): 242 to 459 s each on 16 vCPUs (AMD EPYC).", "melt and quench of the film with PET-MAD, 16 runs (131 atoms): 1,383 to 2,954 s each on 4 vCPUs (AMD EPYC, Intel Xeon).", "relaxation of the sheet on the film with PET-MAD and D3, 16 runs (167 atoms): 386 to 960 s each on 4 vCPUs (AMD EPYC, Intel Xeon).", "r²SCAN+rVV10 relaxation of the stack in our DFT code, 16 runs (167 atoms): 91 to 175 s each on 16 vCPUs (AMD EPYC, Intel Xeon)."]}